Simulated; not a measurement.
{"formula": "YRuAl", "space_group": "Pnma", "property": "plasma frequency and Fermi velocity", "method": {"name": "r²SCAN", "program": "Our DFT code and BoltzTraP2 26.3.1", "known_error": "In our tests on 28 metals, its plasma frequencies missed the measured ones by 13% in the median and were mostly too high, most of all in the magnets Fe and FeSn, at 1.7 and 2.6 times the measured."}, "notes": ["BoltzTraP2 interpolated the bands from 1071 irreducible k-points. The sums over the Fermi surface are at 300 K, without spin–orbit coupling. The plasma frequency is Drude's, unscreened. All electrons are taken to have one mean free path λ, which isn't calculated. Correlations that make electrons heavier are left out."], "values": {"plasma_frequency_eV": 3.85, "rms_fermi_velocity_1e5_m_per_s": 3.96, "resistivity_times_mean_free_path_1e-16_ohm_m2": 14.8, "lowest_plasma_frequency_eV": 3.3, "highest_plasma_frequency_eV": 4.75, "resistivity_times_mean_free_path_along_best_axis_1e-16_ohm_m2": 8.99, "resistivity_times_mean_free_path_along_worst_axis_1e-16_ohm_m2": 22.2}, "structure": {"cell": {"a": 6.964, "b": 4.043, "c": 8.065}, "sites": [["Y", "4c", 0.0297, 0.25, 0.1777], ["Ru", "4c", 0.2724, 0.25, 0.8717], ["Al", "4c", 0.1377, 0.25, 0.5555]], "relaxed_in": "r²SCAN", "starting_structure": "a calculated one from the Open Quantum Materials Database"}, "ground_state": {"method": "r²SCAN", "program": "our DFT code", "energy_above_hull_meV_per_atom": 9, "magnetic_order": "none"}, "notes_on_the_results": {"notes": ["The plasma frequency is 4.75 eV along b, 3.32 along c and 3.30 along a, with a root mean square of 3.85. On their own k-mesh, these sums have 0.68 states per eV and atom at the Fermi level.", "The resistivity times λ is 8.99 × 10⁻¹⁶ Ω m² along b, 21.4 along c and 22.2 along a, with a harmonic mean of 14.8.", "The remaining notes are on the crystal's structure and ground state.", "An estimate puts this formula's other structure higher. It rests on a stored DFT result in VASP's r²SCAN, shifted by a fit to the scale of our DFT code's r²SCAN. Only the shift depends on a structure that a learned potential relaxed."]}, "run_times": {"this_property": ["Our DFT code, r²SCAN single point with band energies, 7 runs (12 atoms, 200 k-points): from 10 s (bands at 69 k-points) to 23 s (bands at 1,071 k-points) on 16 vCPUs (AMD EPYC), summing to 97 s.", "BoltzTraP2, band interpolation and Boltzmann transport, 4 runs (12 atoms, 7 bands): from 3 s (69 irreducible k-points) to 7 s (1,071 irreducible k-points) on 4 vCPUs (Intel Xeon), summing to 18 s.", "Together these used 27 vCPU-minutes."]}}